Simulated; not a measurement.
{"formula": "MnFeB", "space_group": "P-1", "property": "magnetic ground state among collinear orders", "method": {"name": "r²SCAN", "program": "dft", "known_error": "On metals of V to Ni other than oxides and halides in our tests, it told rightly whether a magnet has a net moment or is an antiferromagnet in 82 of 96, made strong magnets' net moments 14% too large on average, and gave moments to 13 of 22 that have no magnetic order. Its competing phases and elements may have used any of our builds. Put on one zero, their energies agreed within 0.13 meV per atom in nine of ten, but about one magnetic run in fifty ended in another state."}, "notes": ["The moments are spins alone, and a site's is that within a sphere whose radius is about 0.4 of its atom's shortest bond.", "The crystal's structure is within 0.1 Å of space group C2/m.", "r²SCAN puts the magnetic metals Cr, Fe and Co too low in energy beside many of their compounds, so one that has been made can seem unstable, most of all where that element is among its competing phases.", "Plain r²SCAN's moments in the antiferromagnetic metals that we tested were about right where the measured ones are large, but 1 to 2 μB too high where those are about 2 μB or less. Plain r²SCAN also gives moments, small or large, to many metals that have no magnetic order."], "caution": "Some of these results are doubtful; see the notes after them.", "values": {"magnetic_order": "antiferromagnetic", "kind_of_order_is_decided_in_this_method": true, "net_moment_μB_per_formula_unit": 0.0, "site_moments_μB": {"Mn": [2.55, -2.55], "Fe": [2.31, -2.31], "B": [0.08, -0.08]}, "list_of_orders": [{"order": "parallel spins", "energy_meV_per_magnetic_atom": 0}, {"order": "the ground state's order (spins opposed in none of the Fe–Fe pairs at 2.41 Å, all of the Mn–Mn pairs at 2.42 Å, half at 2.44 Å, half of the Fe–Fe pairs at 2.45 Å, none of the Fe–Mn pairs at 2.70 Å and half at 2.72 Å)", "energy_meV_per_magnetic_atom": 24}, {"order": "spins opposed in none of the Fe–Fe pairs at 2.41 Å, none of the Mn–Mn pairs at 2.42 Å, all at 2.44 Å, none of the Fe–Fe pairs at 2.45 Å, all of the Fe–Mn pairs at 2.70 Å and none at 2.72 Å", "energy_meV_per_magnetic_atom": 47}, {"order": "spins opposed in all of the Fe–Fe pairs at 2.41 Å, all of the Mn–Mn pairs at 2.42 Å, none at 2.44 Å, none of the Fe–Fe pairs at 2.45 Å, half of the Fe–Mn pairs at 2.70 Å and half at 2.72 Å", "energy_meV_per_magnetic_atom": 120}, {"order": "Fe opposed to Mn (spins opposed in none of the Fe–Fe pairs at 2.41 Å, none of the Mn–Mn pairs at 2.42 Å, none at 2.44 Å, none of the Fe–Fe pairs at 2.45 Å, all of the Fe–Mn pairs at 2.70 Å and all at 2.72 Å) (0.9 μB on Mn)", "energy_meV_per_magnetic_atom": 168}]}, "structure": {"cell": {"a": 4.201, "b": 4.202, "c": 4.217, "alpha": 105.68, "beta": 118.25, "gamma": 104.37}, "sites": [["Mn", "2i", 0.1569, 0.4845, 0.3318], ["Fe", "2i", 0.3253, 0.1658, 0.8471], ["B", "2i", 0.2809, 0.994, 0.2807]], "relaxed_in": "r²SCAN", "starting_structure": "a calculated one from the Materials Project"}, "ground_state": {"method": "r²SCAN", "program": "dft", "energy_above_hull_meV_per_atom": 88}, "notes_on_the_results": {"notes": ["By their coarse meshes of k-points, the list's energies can be several meV off.", "The crystal's relaxation began in space group Fmmm with 6 atoms in the primitive cell, and didn't keep that symmetry.", "Spins are opposed in all of the Mn–Mn pairs at 2.35 Å and in none of the Fe–Fe pairs at 2.44 Å.", "This is the lowest state found from 23 collinear starts. The list's distances and energies, per Mn or Fe atom, are from rougher runs with fewer k-points, on the structure relaxed from parallel spins. With the two compared states relaxed and with the full k-points, this state lies 5.4 meV per Mn or Fe atom below parallel spins. The list leaves out further states, from +109 up.", "This order ends lower than in the list, after a relaxation that strains the crystal by up to 1.8% and shifts atoms by up to 0.15 Å."]}}